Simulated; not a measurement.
{"formula": "AgHg2PO4", "space_group": "Pbam", "property": "spin–orbit splittings at the band edges", "method": {"name": "r²SCAN with spin–orbit coupling", "program": "dft", "known_error": "In our tests on 11 semiconductors with no atom heavier than tellurium, r²SCAN's split-off energies were typically 5% under the measured ones (in Carrier and Wei, arXiv:cond-mat/0403409), while its gaps are usually too narrow, and its spin splittings have had only one test against measurement (Sakano et al., arXiv:1205.3005)."}, "notes": ["The bands, and so the gap, were made self-consistent with spin–orbit coupling, with no atom moved.", "The crystal has an inversion, which with time reversal keeps every level twofold, so no band's spins are split.", "Coordinates of k are in the reciprocal axes of the conventional cell.", "The remaining notes are on the crystal's structure and ground state.", "r²SCAN puts Cu's and Ag's filled d levels too high, so such a compound's gap is typically 0.8 to 1.5 eV too narrow, and can close."], "values": {"r²SCAN_gap_without_the_coupling_eV": 1.64, "r²SCAN_gap_with_the_coupling_eV": 1.66, "valence_top_at": "zone-boundary point k = (0, 0, 0.5)", "conduction_bottom_at": "zone-boundary point k = (0, 0, 0.5)", "valence_spin_splitting_meV": 0, "valence_spin_splitting_coefficient_α_eV_Å": 0, "conduction_spin_splitting_meV": 0, "conduction_spin_splitting_coefficient_α_eV_Å": 0}, "structure": {"cell": {"a": 8.658, "b": 9.295, "c": 6.216}, "sites": [["Ag", "4g", 0.0292, 0.1492, 0], ["Hg", "8i", 0.247, 0.9687, 0.2119], ["P", "4h", 0.0429, 0.7147, 0.5], ["O", "4h", 0.119, 0.8653, 0.5], ["O", "4h", 0.1692, 0.595, 0.5], ["O", "8i", 0.0513, 0.301, 0.2912]], "relaxed_in": "r²SCAN", "starting_structure": "a measured one from the Crystallography Open Database"}, "ground_state": {"method": "r²SCAN", "program": "dft", "energy_above_hull_meV_per_atom": 0, "magnetic_order": "none"}, "notes_on_the_results": {"notes": ["Without the coupling, neither edge is a threefold level that lies clear of the other bands, so no split-off energy is given."]}, "run_times": {"this_property": ["r²SCAN+SOC single point with band energies (32 atoms, 24 k-points, with a search for the band edges over many further k-points): 45 s on 16 vCPUs (AMD EPYC)."]}}